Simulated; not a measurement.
{"material": "amorphous SiO₂/largely crystalline HfO₂ with an oxide layer of 50% Be and 50% Ce", "family": "dipole layers between amorphous silica and largely crystalline hafnia", "design": {"dopant": "Be", "codopant": "Ce", "share": 50}, "added_cations_1e14_per_cm2": {"Be": 3.63, "Ce": 3.63}, "method": "Learned potentials made this structure. NEP89 quenched the two films, and PET-MAD relaxed them, and then, with every mass set to 25 u, melted the middle of the stack at 5000 K, held it at 3200 K for 4.5 ps, cooled it to 1400 K in 9 ps and then to 100 K, and relaxed it. r²SCAN at 500 eV (PAW, Γ point, dipole correction) then relaxed it for up to 12 steps, towards 0.12 eV/Å. Atoms tagged 0 stayed where the potentials put them, and those tagged 2 moved as one body. The undoped stacks' and crystalline oxides' values were calculated beforehand in the DFT code, with the same PAW files. A threshold shift is the vacuum step of a blank, which is the same stack with a layer of HfO₂, less this stack's.", "check_against_measurements": "This method missed its check: for six elements, differences between mean shifts were 0.32 V off, where 0.25 was allowed and predicting no change gives 0.44. That supports a large change's direction, and not its size. The other quantities are unchecked. No measured shift was compared for Be. No measured shift was compared for Ce.", "limits": "There is no silicon channel, gate metal or fixed charge, and the layer was put at the interface by hand. The potentials have no explicit long-range electrostatics. PET-MAD's energies favour large dipoles more than r²SCAN's do, so it probably exaggerates differences between layers. The slab's free faces can set its gap. The melt's height is fixed by an assumed volume for each oxide, which the added thickness mostly repeats.", "note": "This is one small glass. Its step scatters from glass to glass by 0.6 to 1.2 V, depending on the layer, so only the mean of many is a prediction. A state's shares are as the DFT code divides it among the atoms, and another division would give other shares.", "zero_of_the_shifts": "The blank only adds HfO₂ to HfO₂, which should shift nothing, yet its vacuum step lies 0.26 ± 0.05 V from that of the stack with no layer, for an unknown cause. So the zero of these shifts is unsure by about that much, and those from the blank were mostly more negative than the measured ones.", "threshold_shift_of_all_cells_V": {"mean": -0.338, "standard_error": 0.061, "cells": 125, "mean_from_the_stack_with_no_layer": -0.088}, "r2SCAN": {"vacuum_step_hafnia_less_silica_eV": -0.4, "slab_gap_eV": 1.337, "highest_filled_state_shares": {"Si": 0.01, "O": 0.94, "Hf": 0.03, "Ce": 0.01, "Be": 0.01}, "lowest_empty_state_shares": {"Si": 0.0, "O": 0.04, "Hf": 0.0, "Ce": 0.96, "Be": 0.0}, "threshold_shift_V": -0.561, "largest_force_left_eV_per_angstrom": 0.067, "dopants": {"Be": {"effective_coordination_number": 2.83, "oxygen_bond_angstrom": 1.538, "share_of_its_oxygens_on_Si": 0.55, "share_of_its_oxygens_on_Hf": 0.55}, "Ce": {"effective_coordination_number": 4.61, "oxygen_bond_angstrom": 2.205, "share_of_its_oxygens_on_Si": 0.33, "share_of_its_oxygens_on_Hf": 0.76}}, "Si_O_Si_bridges": 41, "oxygens_on_one_Si": 14, "O_O_bonds": 0}, "structure_from_the_learned_potentials": {"cell_angstrom": [10.5, 10.5, 29.0], "elements": "Si O Si O O Si Si O Si O O O O Si O Si O O O O Si O Si O O Si Si Si O O O O Si O O Si O O O Si O O O Si O Si O O O O O O O Si Si O O O O O O O Si Si Si O Si O O Si O O Hf Hf Hf Hf Hf O O O Hf Hf O Hf Hf O O O O O O Hf O O O O O O Hf Hf O Hf O O O O O O Hf O O O Hf O Hf O Hf Hf O O O O O Hf O Hf O O O O O Hf Hf O Hf Hf O O O O O O O O O O O Ce Ce O O O Ce O O Be O Ce O Be Be O Be O", "tags": "11110010100100000000010111100001010100101010001010110011000111111111001122212222211122112112121211111212111212122212112122121212122112212111212211111111111111111111", "positions_angstrom": [[7.959, 5.218, 8.894], [2.622, 1.427, 12.22], [1.012, 1.106, 11.876], [6.665, 2.556, 17.911], [0.617, 8.298, 5.925], [5.634, 7.336, 8.606], [5.146, 5.655, 15.736], [6.863, 6.361, 9.056], [0.118, 9.704, 16.616], [8.092, 10.269, 8.002], [0.619, 5.64, 6.061], [5.064, 7.987, 9.971], [3.835, 1.949, 5.435], [0.667, 4.243, 6.891], [4.625, 6.351, 7.78], [8.202, 0.136, 6.407], [4.425, 3.103, 7.676], [7.179, 9.641, 5.595], [0.771, 4.534, 8.49], [8.822, 2.155, 8.636], [4.677, 1.736, 8.515], [8.166, 4.39, 10.256], [8.435, 2.931, 7.269], [2.586, 9.128, 9.518], [6.576, 4.952, 15.881], [1.79, 6.569, 11.824], [3.996, 1.09, 11.41], [1.352, 7.004, 6.521], [7.817, 1.752, 6.284], [5.42, 7.312, 5.434], [9.778, 3.491, 6.569], [0.407, 10.241, 12.576], [3.579, 0.453, 6.078], [7.728, 8.02, 16.054], [2.006, 3.444, 6.458], [3.695, 8.684, 10.553], [9.753, 10.49, 5.927], [1.272, 7.04, 8.155], [3.912, 4.664, 16.271], [5.799, 8.831, 6.0], [4.148, 9.954, 11.409], [2.869, 7.014, 5.973], [1.726, 3.059, 14.893], [7.788, 0.97, 9.05], [6.238, 1.427, 8.839], [0.658, 9.84, 6.423], [0.075, 8.842, 10.408], [2.009, 0.063, 5.868], [5.744, 4.537, 11.45], [0.725, 9.852, 8.032], [7.765, 0.733, 10.683], [5.44, 1.567, 12.002], [3.978, 0.544, 7.656], [3.627, 3.347, 6.281], [10.374, 8.774, 12.059], [1.086, 0.739, 10.267], [5.976, 8.555, 7.593], [4.214, 4.76, 5.682], [7.401, 4.099, 7.792], [1.828, 6.128, 15.199], [0.982, 7.695, 12.621], [3.899, 1.743, 9.933], [7.334, 4.375, 11.634], [0.405, 5.998, 9.05], [7.049, 1.329, 12.052], [2.374, 5.282, 12.554], [1.086, 9.782, 9.567], [9.321, 6.081, 8.67], [4.566, 9.791, 5.517], [4.319, 6.324, 6.177], [9.081, 2.306, 14.512], [0.869, 6.117, 10.57], [6.843, 4.381, 22.035], [9.431, 2.627, 23.133], [4.18, 9.63, 23.126], [2.718, 4.658, 14.44], [9.433, 9.627, 23.131], [8.284, 0.881, 23.559], [5.434, 6.128, 21.55], [2.712, 6.13, 21.746], [1.597, 4.38, 22.037], [5.407, 6.061, 19.507], [1.228, 4.352, 19.942], [10.488, 9.61, 19.529], [9.43, 6.126, 23.132], [5.474, 4.383, 23.51], [9.462, 6.33, 14.22], [6.613, 9.556, 17.908], [0.224, 7.882, 23.499], [6.597, 0.838, 19.813], [9.197, 2.336, 17.541], [1.597, 7.881, 22.029], [7.424, 0.549, 13.388], [8.282, 4.38, 23.561], [4.229, 4.558, 18.91], [0.223, 4.376, 23.507], [4.687, 5.471, 14.14], [9.344, 6.471, 17.629], [0.146, 6.091, 19.383], [2.702, 0.931, 18.331], [1.23, 2.326, 17.748], [6.846, 7.875, 22.031], [3.937, 2.413, 17.786], [2.71, 2.632, 21.749], [9.337, 4.388, 19.25], [4.81, 7.181, 16.226], [0.049, 2.32, 12.224], [0.185, 2.622, 21.551], [10.441, 6.335, 15.815], [7.964, 6.126, 21.739], [6.59, 7.963, 19.931], [5.431, 2.638, 21.55], [6.847, 0.88, 22.031], [2.71, 9.631, 21.738], [7.918, 7.877, 18.217], [5.473, 0.882, 23.498], [7.829, 0.881, 18.059], [5.318, 2.63, 19.398], [8.284, 7.873, 23.559], [7.481, 0.548, 15.97], [7.959, 2.632, 21.744], [3.033, 7.884, 23.556], [3.864, 9.819, 17.682], [4.18, 2.632, 23.136], [9.326, 0.846, 19.557], [1.594, 0.88, 22.032], [9.318, 7.933, 19.68], [3.033, 0.879, 23.557], [6.776, 6.221, 18.103], [0.182, 9.631, 21.546], [5.474, 7.881, 23.502], [5.19, 9.589, 19.39], [0.138, 2.502, 15.92], [3.033, 4.384, 23.566], [4.182, 6.131, 23.135], [0.001, 2.672, 19.36], [5.433, 9.626, 21.543], [1.446, 6.198, 17.823], [4.101, 0.848, 19.773], [1.352, 7.936, 19.838], [0.189, 6.126, 21.552], [7.777, 2.882, 12.276], [0.224, 0.875, 23.505], [7.956, 9.628, 21.749], [1.265, 9.867, 17.836], [0.582, 8.306, 16.027], [9.304, 9.601, 17.631], [8.018, 4.393, 17.45], [6.334, 9.16, 15.446], [7.664, 5.74, 12.455], [1.382, 0.882, 19.927], [0.142, 0.466, 15.69], [2.72, 7.785, 17.534], [4.154, 7.701, 19.19], [3.199, 7.389, 11.415], [8.717, 6.815, 13.039], [5.868, 8.045, 13.503], [5.416, 6.509, 12.348], [8.934, 8.209, 12.408], [3.77, 3.919, 17.596], [8.047, 1.168, 14.684], [9.964, 4.39, 16.21], [9.318, 2.555, 13.036], [6.519, 4.315, 19.971]]}, "structure_after_r2SCAN": {"cell_angstrom": [10.5, 10.5, 29.0], "elements": "Si O Si O O Si Si O Si O O O O Si O Si O O O O Si O Si O O Si Si Si O O O O Si O O Si O O O Si O O O Si O Si O O O O O O O Si Si O O O O O O O Si Si Si O Si O O Si O O Hf Hf Hf Hf Hf O O O Hf Hf O Hf Hf O O O O O O Hf O O O O O O Hf Hf O Hf O O O O O O Hf O O O Hf O Hf O Hf Hf O O O O O Hf O Hf O O O O O Hf Hf O Hf Hf O O O O O O O O O O O Ce Ce O O O Ce O O Be O Ce O Be Be O Be O", "tags": "11110010100100000000010111100001010100101010001010110011000111111111001122212222211122112112121211111212111212122212112122121212122112212111212211111111111111111111", "positions_angstrom": [[7.956, 5.207, 8.92], [2.682, 1.384, 12.242], [1.078, 1.038, 11.896], [6.777, 2.322, 18.008], [0.617, 8.298, 5.925], [5.634, 7.336, 8.606], [5.209, 5.434, 15.817], [6.863, 6.361, 9.056], [0.242, 9.486, 16.729], [8.092, 10.269, 8.002], [0.619, 5.64, 6.061], [5.087, 7.984, 9.969], [3.835, 1.949, 5.435], [0.667, 4.243, 6.891], [4.625, 6.351, 7.78], [8.202, 0.136, 6.407], [4.425, 3.103, 7.676], [7.179, 9.641, 5.595], [0.771, 4.534, 8.49], [8.822, 2.155, 8.636], [4.677, 1.736, 8.515], [8.133, 4.352, 10.27], [8.435, 2.931, 7.269], [2.607, 9.061, 9.535], [6.64, 4.746, 15.977], [1.881, 6.484, 11.855], [4.047, 1.054, 11.415], [1.352, 7.004, 6.521], [7.817, 1.752, 6.284], [5.42, 7.312, 5.434], [9.778, 3.491, 6.569], [0.523, 10.154, 12.594], [3.579, 0.453, 6.078], [7.747, 7.786, 16.194], [2.006, 3.444, 6.458], [3.72, 8.637, 10.579], [9.753, 10.49, 5.927], [1.272, 7.04, 8.155], [3.991, 4.391, 16.285], [5.799, 8.831, 6.0], [4.177, 9.913, 11.428], [2.869, 7.014, 5.973], [1.788, 2.872, 14.911], [7.788, 0.97, 9.05], [6.238, 1.427, 8.839], [0.658, 9.84, 6.423], [0.124, 8.78, 10.428], [2.009, 0.063, 5.868], [5.804, 4.513, 11.563], [0.725, 9.852, 8.032], [7.786, 0.717, 10.675], [5.491, 1.534, 12.004], [3.978, 0.544, 7.656], [3.627, 3.347, 6.281], [10.467, 8.694, 12.086], [1.136, 0.683, 10.284], [5.976, 8.555, 7.593], [4.214, 4.76, 5.682], [7.401, 4.099, 7.792], [1.905, 5.89, 15.26], [1.071, 7.613, 12.649], [3.923, 1.718, 9.945], [7.403, 4.333, 11.704], [0.432, 5.991, 9.077], [7.104, 1.294, 12.069], [2.455, 5.197, 12.591], [1.112, 9.734, 9.569], [9.331, 6.07, 8.753], [4.566, 9.791, 5.517], [4.319, 6.324, 6.177], [9.175, 2.086, 14.589], [0.969, 6.066, 10.578], [6.959, 4.148, 22.152], [9.546, 2.395, 23.25], [4.296, 9.397, 23.243], [2.802, 4.465, 14.461], [9.548, 9.395, 23.248], [8.399, 0.648, 23.676], [5.55, 5.896, 21.667], [2.828, 5.897, 21.862], [1.712, 4.148, 22.154], [5.546, 5.834, 19.624], [1.353, 4.114, 20.045], [10.597, 9.389, 19.649], [9.545, 5.894, 23.249], [5.59, 4.151, 23.626], [9.564, 6.247, 14.31], [6.738, 9.341, 18.044], [0.339, 7.65, 23.616], [6.716, 0.622, 19.916], [9.315, 2.11, 17.633], [1.712, 7.648, 22.146], [7.497, 0.485, 13.372], [8.398, 4.148, 23.678], [4.372, 4.39, 18.924], [0.339, 4.143, 23.624], [4.762, 5.362, 14.208], [9.47, 6.253, 17.738], [0.252, 5.833, 19.494], [2.822, 0.71, 18.451], [1.35, 2.102, 17.834], [6.961, 7.643, 22.148], [4.047, 2.195, 17.905], [2.825, 2.4, 21.866], [9.464, 4.155, 19.346], [4.878, 6.936, 16.39], [0.083, 2.224, 12.256], [0.301, 2.39, 21.668], [10.538, 6.115, 15.906], [8.08, 5.894, 21.856], [6.719, 7.737, 20.04], [5.546, 2.406, 21.667], [6.962, 0.648, 22.148], [2.825, 9.398, 21.855], [8.047, 7.648, 18.335], [5.588, 0.649, 23.615], [7.956, 0.663, 18.152], [5.441, 2.405, 19.503], [8.399, 7.641, 23.676], [7.566, 0.304, 16.021], [8.075, 2.4, 21.861], [3.149, 7.652, 23.673], [3.994, 9.584, 17.811], [4.296, 2.399, 23.252], [9.44, 0.617, 19.655], [1.71, 0.648, 22.148], [9.443, 7.715, 19.802], [3.149, 0.646, 23.674], [6.923, 5.988, 18.229], [0.298, 9.399, 21.662], [5.59, 7.648, 23.619], [5.312, 9.371, 19.528], [0.24, 2.29, 16.0], [3.148, 4.151, 23.683], [4.297, 5.898, 23.252], [0.128, 2.444, 19.46], [5.548, 9.394, 21.66], [1.561, 5.938, 17.93], [4.215, 0.627, 19.895], [1.491, 7.715, 19.912], [0.305, 5.893, 21.669], [7.846, 2.837, 12.332], [0.339, 0.643, 23.622], [8.072, 9.395, 21.866], [1.379, 9.657, 17.951], [0.703, 8.072, 16.174], [9.415, 9.376, 17.724], [8.109, 4.166, 17.543], [6.309, 8.945, 15.701], [7.77, 5.686, 12.521], [1.502, 0.664, 20.037], [0.264, 0.244, 15.791], [2.8, 7.564, 17.747], [4.282, 7.483, 19.342], [3.28, 7.328, 11.453], [8.825, 6.743, 13.126], [5.909, 7.954, 13.666], [5.486, 6.462, 12.461], [9.036, 8.123, 12.463], [3.888, 3.694, 17.649], [8.121, 0.95, 14.723], [10.022, 4.174, 16.269], [9.38, 2.412, 13.122], [6.625, 4.077, 20.076]]}, "run_times": ["melt and quench of 2 cells with the learned potential PET-MAD, 64 runs (164 atoms): 2,115 to 5,025 s each on 4 vCPUs (AMD EPYC, Intel Xeon).", "r²SCAN relaxation, 128 runs (164 atoms): 393 to 2,494 s each on 16 vCPUs (AMD EPYC, Intel Xeon).", "HSE06 single point, 4 runs (164 atoms): 397 to 763 s each on 16 vCPUs (AMD EPYC)."]}